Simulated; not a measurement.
{"film": "amorphous Na₂Si₂O₅", "guest": "Ti", "method": "Plane-wave PAW DFT in our DFT code, at Γ, in fixed periodic cells with one added atom of the guest. Many starts were proposed by a learned potential, and r²SCAN found every structure here, with a cutoff of 330 eV, coarse grids and a held total spin. Energies are single points at those structures, with a free spin and the program's search for lower electronic states, in r²SCAN, r²SCAN+rVV10 and PBEsol at 570 eV, and in HSE06 and DD-PBE0 at 510 eV. (The cutoffs are smooth, and the program's warnings quote their upper ends, 10% higher.) Another method may prefer another site, spin or path than r²SCAN's. DD-PBE0 is PBE0 with 1/ε∞ of exact exchange, here 0.44. A full shell with a wide gap was tested for a magnetic state only in r²SCAN. There is no spin–orbit coupling, and no thermal or zero-point term. A cell's highest filled and lowest empty Kohn–Sham levels are given where they lie at the guest, shifted for its images, which can put them outside the gap.", "cells": "The film is modelled by 6 periodic cells, with no surface, which were chosen from 8 for a low energy, a wide gap and few dangling bonds. First the learned potential PET-MAD-S 1.6 quenched them from the melt at a median rate of about 70 K/ps, with springs to keep hot anions from pairing. r²SCAN, in an earlier build of our DFT code, then aged each by keeping whichever of over 100 local disturbances lowered it, and r²SCAN+rVV10 relaxed it to zero stress. This record uses 2 of them.", "check_against_measurements": "We found no measured energy of solution or charge level to check these against. Ten ions' bonds in silica, two silicate glasses and As₂Se₃ were a mean of 3.7% from those in X-ray absorption, and mostly too long, which missed our mark of 3%. The measured ions have compensating charges nearby, which these lack, and six are in a glass of another composition.", "known_errors": "Cells scatter by a median 0.14 eV, and in 10 trials another seed's first search moved the stablest energy by a mean of 0.15 eV (each about 6% of a typical one), and at worst by 0.65 eV. In cells four times as large, 9 energies at charge +1 moved by a mean of 0.02 eV (about 1%), 16 at +2 by 0.10 eV (2%), and 10 at higher charges by 0.25 eV (5%), and at worst by 0.53 eV. About a tenth of charged sites have a potential that is centred away from the guest, and can be further off. VASP's r²SCAN, at the same structures, differed from 21 energies of solution by a mean of 0.04 eV (1.5%). A search twice as hard found a site over 0.1 eV lower for 16 of 81 charges, and ended that much higher for 3. Real films have rarer and deeper sites, and other defects, than a few small cells do, and their density may differ.", "film_alone": {"atoms_in_a_cell": {"Na": 24, "O": 60, "Si": 24}, "density_g_per_cm3": 2.49, "r²SCAN_permittivity_at_Γ_as_a_median_of_three_cells": {"static": 5.92, "optical": 2.27}, "gap_at_Γ_eV": {"r²SCAN": 4.28, "r²SCAN+rVV10": 4.16, "PBEsol": 3.69, "HSE06": 5.36, "DD-PBE0": 8.0}}, "definitions": "An energy of solution is that of moving one atom from its own crystal (hcp Ti, relaxed in each semilocal method on a dense mesh), or from the vacuum, to the lowest site found in a cell. Any electrons go to or from the middle of that method's gap. A real contact sets another Fermi level, and each eV higher adds the charge × 1 eV, so a negative energy needn't mean that the metal dissolves. A charge is the whole cell's, and needn't be the guest's oxidation state. Its images are corrected by Kumagai and Oba's scheme. Charges from 0 to +3 were tried. A learned potential relaxed over 100 starts in a cell, in its voids and its bonds, and at each charge r²SCAN relaxed the lowest few and some others. In cell 1 r²SCAN also started from low sites found there for Ru, Mn and W. In cell 2 r²SCAN also started from low sites found there for Co, Ir and Mn. The guest replaces no atom, so a slow reaction with the film could end lower. A charge has values only if r²SCAN leaves no loose electron, hole or spin in the film in at least half of the cells, though the film's own bonds may take up or give a pair of electrons. A level under 0 or over the gap lies in a band. Two of the film's atoms count as bonded up to 0.33 Å over their covalent radii's sum, unless both are Si, Ge, B or P and they share two or more N, O or C neighbours. A bond is listed as broken or made only if their distance also changes by over 0.5 Å, and a metal's contacts with metals, Si or Ge aren't listed.", "stablest_charge_at_mid-gap": {"r²SCAN": "+3", "r²SCAN+rVV10": "+3", "PBEsol": "+3", "HSE06": "+3", "DD-PBE0": "+3"}, "its_mean_energy_of_solution_eV": {"from_its_crystal": {"r²SCAN": -2.1, "r²SCAN+rVV10": -2.33, "PBEsol": -1.68}, "from_the_free_atom": {"r²SCAN": -6.75, "r²SCAN+rVV10": -7.2, "PBEsol": -7.5, "HSE06": -7.43, "DD-PBE0": -8.2}}, "references'_moments_μB": {"the_free_atom": {"r²SCAN": 4.0, "r²SCAN+rVV10": 4.0, "PBEsol": 4.0, "HSE06": 2.0, "DD-PBE0": 2.0}}, "mean_charge_levels_over_the_valence_edge_eV": {"r²SCAN": {"+3/+2": 2.59, "+2/+1": 2.84, "+1/0": 3.39}, "r²SCAN+rVV10": {"+3/+2": 2.57, "+2/+1": 2.8, "+1/0": 3.36}, "PBEsol": {"+3/+1": 2.39, "+1/0": 3.26}, "HSE06": {"+3/+2": 3.4, "+2/+1": 3.83, "+1/0": 4.25}, "DD-PBE0": {"+3/+2": 4.95, "+2/+1": 5.66, "+1/0": 5.86}}, "methods_agree_on": {"the_stablest_charge": true, "the_sign_from_its_crystal": true, "the_sign_from_the_free_atom": true}, "by_charge": {"0": {"mean_from_its_crystal_eV": {"r²SCAN": 0.3, "r²SCAN+rVV10": 0.17, "PBEsol": 0.83}, "mean_from_the_free_atom_eV": {"r²SCAN": -4.35, "r²SCAN+rVV10": -4.71, "PBEsol": -4.99, "HSE06": -3.99, "DD-PBE0": -3.74}, "r²SCAN_lowest_sites": {"cell 1": {"from_its_crystal_eV": -0.3, "film's_bonds_changed": {"broken": {"Na–O": 22, "Si–O": 2}, "made": {"Na–O": 20, "Si–O": 1}}, "neighbours_Å": "O 1.94, O 2.06, O 2.12, O 2.20", "guest's_Bader_charge_e": 1.5, "cell's_moment_μB": 2.0, "guest's_Hirshfeld_moment_μB": 1.63, "highest_filled_level": {"over_the_film's_valence_edge_eV": 3.13, "share_on_the_guest": 0.84}, "atoms_within_3.6_Å_of_the_guest_xyz": "O 1.85 -0.10 0.59; O -1.82 -0.08 -0.96; O -0.34 1.06 1.80; O 0.49 -1.34 -1.67; O -1.92 -1.98 0.85; Si -2.74 -1.23 -0.35; Si 1.08 -2.72 -1.13; Na 2.65 1.63 -0.77; Si 3.08 -1.04 0.04; Si 0.55 2.17 2.54; Na -2.06 2.23 -1.67; O 2.37 -2.59 -0.13; Na 1.94 -0.14 -2.99; Na -2.15 2.56 1.31; O -0.11 -3.57 -0.38"}, "cell 2": {"from_its_crystal_eV": 0.89, "film's_bonds_changed": {"broken": {"Na–O": 6, "Si–O": 1}, "made": {"Na–O": 4}}, "neighbours_Å": "O 2.00, O 2.01, O 2.10, O 2.14, O 2.51, Na 3.22", "guest's_Bader_charge_e": 1.56, "cell's_moment_μB": 2.0, "guest's_Hirshfeld_moment_μB": 1.54, "highest_filled_level": {"over_the_film's_valence_edge_eV": 3.79, "share_on_the_guest": 0.76}, "atoms_within_3.6_Å_of_the_guest_xyz": "O -0.14 1.98 -0.22; O 1.83 0.23 0.81; O -1.79 -0.39 -1.04; O -1.21 -0.43 1.71; O 0.32 -2.49 -0.05; Na -2.02 -2.21 0.44; Na -2.76 1.06 0.87; Na 2.85 -0.82 -0.98; Si -0.49 -0.88 3.05; Na 0.44 -0.50 -3.15; Na 2.35 2.21 -0.61; Si -2.48 0.61 -2.08; Si 2.19 0.60 2.40; Si -0.52 3.28 0.59; O 1.07 -0.44 3.23; Na 1.82 -2.40 1.79"}}}, "+1": {"mean_from_its_crystal_eV": {"r²SCAN": -0.95, "r²SCAN+rVV10": -1.11, "PBEsol": -0.59}, "mean_from_the_free_atom_eV": {"r²SCAN": -5.6, "r²SCAN+rVV10": -5.99, "PBEsol": -6.41, "HSE06": -5.56, "DD-PBE0": -5.6}, "r²SCAN_lowest_sites": {"cell 1": {"from_its_crystal_eV": -1.33, "charge_correction_in_that_eV": 0.27, "film's_bonds_changed": {"broken": {"Na–O": 39, "Si–O": 1}, "made": {"Na–O": 38}}, "neighbours_Å": "O 1.89, O 1.93, O 1.94, O 2.32, Si 2.60", "guest's_Bader_charge_e": 1.84, "cell's_moment_μB": 1.0, "guest's_Hirshfeld_moment_μB": 0.81, "highest_filled_level": {"over_the_film's_valence_edge_eV": 2.06, "share_on_the_guest": 0.72}, "lowest_empty_level": {"over_the_film's_valence_edge_eV": 3.18, "share_on_the_guest": 0.73}, "atoms_within_3.6_Å_of_the_guest_xyz": "O -0.52 1.52 1.00; O -1.67 -0.87 0.43; O 1.25 0.71 -1.30; O -0.80 -0.32 -2.15; Si 0.84 -1.66 1.83; Si 0.37 0.74 -2.69; Si -1.54 1.72 2.28; Si -2.69 -1.94 -0.08; O -0.02 -1.12 3.16; Na -0.45 3.29 -0.60; Na 1.29 2.37 2.27; O -0.39 2.23 -2.75; O -2.25 0.29 2.75; O 0.20 -3.18 1.61"}, "cell 2": {"from_its_crystal_eV": -0.57, "charge_correction_in_that_eV": 0.25, "film's_bonds_changed": {"broken": {"Na–O": 6, "Si–O": 1}, "made": {"Na–O": 6}}, "neighbours_Å": "O 1.90, O 1.94, O 1.96, O 1.97, O 2.55", "guest's_Bader_charge_e": 1.99, "cell's_moment_μB": 1.0, "guest's_Hirshfeld_moment_μB": 0.86, "highest_filled_level": {"over_the_film's_valence_edge_eV": 1.96, "share_on_the_guest": 0.78}, "lowest_empty_level": {"over_the_film's_valence_edge_eV": 3.35, "share_on_the_guest": 0.76}, "atoms_within_3.6_Å_of_the_guest_xyz": "O 1.76 0.12 0.71; O -0.16 1.92 -0.26; O -1.37 -0.42 -1.33; O -1.04 -0.45 1.61; O 0.39 -2.52 -0.12; Na -1.91 -2.38 0.46; Si -0.40 -0.94 3.01; Na -2.81 1.18 0.98; Si -2.32 0.58 -2.19; Na 2.93 -0.91 -1.06; Si 2.25 0.53 2.31; Na 0.38 -0.59 -3.21; Na 2.36 2.22 -0.73; Si -0.47 3.25 0.55; O 1.16 -0.49 3.19; O 2.19 0.80 -2.66; Na 1.89 -2.52 1.72"}}}, "+2": {"mean_from_its_crystal_eV": {"r²SCAN": -1.66, "r²SCAN+rVV10": -1.83, "PBEsol": -1.08}, "mean_from_the_free_atom_eV": {"r²SCAN": -6.3, "r²SCAN+rVV10": -6.71, "PBEsol": -6.9, "HSE06": -6.71, "DD-PBE0": -7.26}, "r²SCAN_lowest_sites": {"cell 1": {"from_its_crystal_eV": -1.5, "charge_correction_in_that_eV": 0.99, "film's_bonds_changed": {"broken": {"Na–O": 12, "Si–O": 1}, "made": {"Na–O": 7, "Si–O": 1}}, "neighbours_Å": "O 2.04, O 2.06, O 2.13, O 2.17, O 2.36", "guest's_Bader_charge_e": 1.57, "cell's_moment_μB": 2.0, "guest's_Hirshfeld_moment_μB": 1.6, "highest_filled_level": {"over_the_film's_valence_edge_eV": 2.91, "share_on_the_guest": 0.83}, "atoms_within_3.6_Å_of_the_guest_xyz": "O 2.01 0.34 -0.22; O -0.24 2.00 -0.46; O 0.04 -2.12 0.26; O -2.05 -0.13 -0.70; O -1.48 0.31 1.81; Si -2.66 0.31 0.72; Si 2.53 1.79 -0.67; Na 0.61 0.22 3.11; Si 0.12 2.52 -1.95; Na 1.58 -2.48 -1.31; Na -1.98 -2.44 -0.97; Na 0.40 2.92 1.65; Si 0.15 -3.23 1.38; O -0.48 1.51 -3.15; O 1.79 2.30 -2.09"}, "cell 2": {"from_its_crystal_eV": -1.81, "charge_correction_in_that_eV": 0.82, "film's_bonds_changed": {"broken": {"Na–O": 33, "Si–O": 1}, "made": {"Na–O": 34, "Si–O": 1}}, "neighbours_Å": "O 2.03, O 2.04, O 2.10, O 2.18, O 2.27", "guest's_Bader_charge_e": 1.66, "cell's_moment_μB": 2.0, "guest's_Hirshfeld_moment_μB": 1.48, "highest_filled_level": {"over_the_film's_valence_edge_eV": 2.81, "share_on_the_guest": 0.64}, "atoms_within_3.6_Å_of_the_guest_xyz": "O 1.37 -0.84 1.24; O 0.50 1.83 0.74; O -2.07 0.27 -0.27; O 0.35 0.18 -2.15; O -0.38 -2.00 -1.01; Si 0.01 -1.37 -2.43; Na -2.13 -2.09 0.39; Si 1.59 2.75 0.01; Na 1.89 -2.62 -0.53; Si 1.30 -1.55 2.66; Na -0.86 2.04 -2.61; Na -2.48 0.59 2.29; Na 3.41 0.23 0.71; O 1.20 2.94 -1.59"}}}, "+3": {"mean_from_its_crystal_eV": {"r²SCAN": -2.1, "r²SCAN+rVV10": -2.33, "PBEsol": -1.68}, "mean_from_the_free_atom_eV": {"r²SCAN": -6.75, "r²SCAN+rVV10": -7.2, "PBEsol": -7.5, "HSE06": -7.43, "DD-PBE0": -8.2}, "r²SCAN_lowest_sites": {"cell 1": {"from_its_crystal_eV": -1.84, "charge_correction_in_that_eV": 2.37, "film's_bonds_changed": {"broken": {"Na–O": 12, "Si–O": 1}, "made": {"Na–O": 8, "Si–O": 1}}, "neighbours_Å": "O 1.95, O 2.00, O 2.01, O 2.08, O 2.13", "guest's_Bader_charge_e": 2.01, "cell's_moment_μB": 1.0, "guest's_Hirshfeld_moment_μB": 0.87, "highest_filled_level": {"over_the_film's_valence_edge_eV": 0.49, "share_on_the_guest": 0.79}, "lowest_empty_level": {"over_the_film's_valence_edge_eV": 2.14, "share_on_the_guest": 0.79}, "atoms_within_3.6_Å_of_the_guest_xyz": "O -0.19 1.85 -0.60; O 0.14 -1.99 0.18; O 1.97 0.32 -0.25; O -1.33 0.28 1.57; O -1.95 -0.18 -0.84; Si -2.61 0.27 0.55; Si 2.59 1.74 -0.75; Si 0.20 2.46 -2.07; Na 0.82 0.27 3.17; Na 1.69 -2.51 -1.42; Na -1.92 -2.50 -1.15; Si 0.25 -3.16 1.28; Na 0.55 3.08 1.59"}, "cell 2": {"from_its_crystal_eV": -2.36, "charge_correction_in_that_eV": 2.05, "film's_bonds_changed": {"broken": {"Na–O": 33, "Si–O": 1}, "made": {"Na–O": 36, "Si–O": 1}}, "neighbours_Å": "O 1.96, O 1.96, O 2.00, O 2.02, O 2.18", "guest's_Bader_charge_e": 2.03, "cell's_moment_μB": 1.0, "guest's_Hirshfeld_moment_μB": 0.87, "highest_filled_level": {"over_the_film's_valence_edge_eV": 1.05, "share_on_the_guest": 0.81}, "lowest_empty_level": {"over_the_film's_valence_edge_eV": 2.34, "share_on_the_guest": 0.72}, "atoms_within_3.6_Å_of_the_guest_xyz": "O -1.93 0.32 -0.08; O 1.29 -0.82 1.23; O 0.50 1.78 0.74; O 0.56 0.12 -1.93; O -0.37 -1.95 -0.89; Si 0.13 -1.41 -2.31; Na -2.27 -2.15 0.38; Si 1.64 2.71 0.09; Na 1.99 -2.67 -0.44; Si 1.37 -1.53 2.67; Na -0.71 2.00 -2.69; Si -3.26 0.65 -0.92; Na -2.42 0.59 2.46; O 1.33 2.90 -1.53; Na 3.49 0.19 0.86"}}}}, "doubts": ["The cells are too small for a higher charge, which may be stabler."], "run_times": ["the guest's starting places, by geometry alone, 2 runs: 7 to 8 s each on 4 vCPUs (AMD EPYC 9755).", "relaxations with a learned potential, and not DFT, 16 runs (109 atoms): 8 to 47 s each on one shared H100.", "relaxations at each charge, in r²SCAN at the searches' cutoff, in our DFT code, 2 runs (109 atoms): 179 to 256 s each on one H100.", "relaxations at each charge, in r²SCAN at the searches' cutoff, in our DFT code, 11 runs (109 atoms): 275 to 1,887 s each on 4 vCPUs (AMD EPYC 9755).", "relaxations of the film with the guest taken out, in r²SCAN at the searches' cutoff, in our DFT code, 5 runs (108 atoms): 311 to 779 s each on 4 vCPUs (AMD EPYC 9755).", "single points in r²SCAN, with the search for lower states, in our DFT code, 5 runs (108 atoms): 105 to 272 s each on 8 vCPUs (AMD EPYC 9755).", "single points in r²SCAN, then r²SCAN+rVV10, then PBEsol, with the search for lower states, in our DFT code, 10 runs (108 to 109 atoms): 43 to 426 s each on 8 vCPUs (AMD EPYC, AMD EPYC 9755).", "single points in HSE06, then DD-PBE0, with the search for lower states, in our DFT code, 2 runs (108 atoms): 13 to 14 s each on one H200.", "single points in HSE06, then DD-PBE0, with the search for lower states, in our DFT code, 8 runs (109 atoms): 30 to 63 s each on one H100.", "the free atom in r²SCAN, in our DFT code (1 atoms): 245 s on 8 vCPUs (AMD EPYC).", "the free atom in r²SCAN+rVV10, in our DFT code (1 atoms): 95 s on 8 vCPUs (AMD EPYC).", "the free atom in PBEsol, in our DFT code (1 atoms): 60 s on 8 vCPUs (AMD EPYC).", "the free atom in HSE06, in our DFT code (1 atoms): 80 s on 8 vCPUs (AMD EPYC).", "the free atom in DD-PBE0, in our DFT code (1 atoms): 183 s on 8 vCPUs (AMD EPYC).", "the guest's own crystal, relaxed in r²SCAN, in our DFT code (2 atoms): 14 s on 8 vCPUs (AMD EPYC).", "the guest's own crystal, relaxed in r²SCAN+rVV10, in our DFT code (2 atoms): 18 s on 8 vCPUs (AMD EPYC).", "the guest's own crystal, relaxed in PBEsol, in our DFT code (2 atoms): 10 s on 8 vCPUs (AMD EPYC)."]}